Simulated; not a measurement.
{"film": "amorphous In–Zn oxide (In:Zn = 1:2)", "defect": "an oxygen vacancy", "series": "Oxygen vacancies in amorphous In–Zn oxide (In:Zn = 1:2), from site to site", "method": "Plane-wave PAW DFT in our DFT code, at the one k-point (¼, ¼, ¼) and at the film's own fixed lattice. r²SCAN found the structures, with the middle of a smooth cutoff at 330 eV in the searches and then at 540 eV. HSE06, DD-PBE0 and HISS are single points at those structures, at 510 eV. DD-PBE0 has 1/ε∞ = 0.249 of exact exchange, by the film's calculated ε∞, and HISS is a double range-separated hybrid. An even number of electrons was relaxed without spin, and then tested for a lower magnetic state in r²SCAN, but in the hybrids only at saddles with a narrow gap. \"HSE06, relaxed\" is no single point, but has each structure converged again in HSE06. At each charge DFT relaxed starting structures about the site, and for a full shell that stayed there a learned potential proposed more. The lowest form at the site was taken, which needn't be the lowest in the cell. Where hops were searched, it then settled, step by step, into any lower minimum that it reaches with its electrons kept, either over less than 0.2 eV or, if that minimum is no hop away, by a way no higher than its lowest hop. Values are for the settled form unless they say otherwise. A vacancy lies at that O site of the perfect film which is left over when all O are matched to those by the least movement, so it can move while trapped electrons stay on some of the same metals. An ionised one often settles at another site, and its main level then includes that move. Annealing, which wasn't done, would let an ionised one find lower sites and the glass close up further about it, and so raise its levels. A formation energy has the Fermi level at the conduction edge, counts O from ½O₂ and H from ½H₂ at rest, and has Kumagai and Oba's correction for a charge's images. A level (q/q′) is the Fermi level at which those charges tie. Levels are counted from the same method's conduction edge in the perfect cell, with its atoms at rest, so a negative one is in the gap and a positive one in the band. That edge is at Γ, from a 2×2×2 mesh. Electrons that spread over more than a quarter of the atoms are the band's, and give no value. Atoms' shares and charges, lengths and harmonic wavenumbers are r²SCAN's. A free energy adds the ideal gas and three modes for each atom that comes or goes, and no other change in the film's vibrations or edges. To see whether the glass itself had relaxed, each full shell's form was undone, with any missing O put back in the best of up to 25 holes. A form one hop away wasn't, and may include such a gain. It's the end of one of the lowest few hops, and others may end lower. In, Ga and Zn count as bonded to O within 2.65, 2.35 and 2.5 Å, and to H within 2.45, 2.2 and 2.25. A bond to O is broken or made if it passes that by 0.15 Å on both sides. Coordinates are in Å from the O, the vacant site, the H or the middle of two H.", "film's_making": "The film is modelled by 7 cubic, periodic and stoichiometric cells of 156 atoms, with no surface and no hydrogen of their own. A learned potential cooled each from a melt, at 10 K/ps from 1,900 to 700 K, at no pressure. 1 more of this film's cells was dropped for beginning to crystallise. r²SCAN relaxed the cells to zero pressure, though a cube keeps a shear stress of about 1 GPa, and aged them: it put a vacancy (neutral, and +2) or a proton at each O, or a hydride beside each metal atom, relaxed, undid that and relaxed again, and kept any form that was over 0.04 eV lower with no O–O or metal–metal bond. A wider search can still find lower ones. A sputtered or ALD film isn't made so, and its structure may differ.", "known_errors": "At 34 sites r²SCAN's search was repeated with twice the effort and another seed. Of their 60 forms, 49 kept their energy within 0.05 eV. Seven came out lower, by up to 0.4 eV (about 30% of r²SCAN's gap), and four higher, by up to 0.75. Forms in five compositions were relaxed again in cells eight times as large, in r²SCAN at the lower cutoff and with no new search. Some bare vacancies then gave their electrons to the band, and fell by 0.4 to 1.5 eV (30% of r²SCAN's gap or more), so the small cell can hold forms that a film wouldn't. They were all three neutral ones whose filled level lay within 0.3 eV of the conduction edge, three of 13 from there to 0.7, and seven of nine at +1 within 0.6, but none of 13 deeper forms. With electrons kept at the defect, 39 levels moved by 0.05 eV (root mean square; 4% of that gap), and 81 formation energies by 0.06, but 20 others, in which more than five atoms move over 0.5 Å, by 0.18 (15%). At the same structures, 16 r²SCAN levels differed in VASP by 0.04 eV, and 40 formation energies by 0.07 (root mean squares; 3 and 5% of the gap). From each method's conduction edge, 29 levels lay on average 0.57 eV higher in r²SCAN than in the RPA with G₀W₀'s edge, and 0.40 higher in HSE06 (19 and 14% of G₀W₀'s gap). DD-PBE0's and HISS's differed from the RPA's by 2 and 5% of it (root mean squares), though their gaps are 17% wider. Where the ionised vacancy barely stays at its site, how far it settles depends on the search. ", "lab_check": "We found no measured thermodynamic level or formation energy of this defect in an amorphous film, so those and their trends with composition are unchecked. In crystalline ZnO, each method makes the vacancy deep, with no stable +1 charge, as is observed. Its filled level's depth there was 32% (1.0 eV) less than its absorption peak's energy in HSE06, which misses our bar of 0.8 eV, and 9 to 11% less in DD-PBE0 and HISS. With no bar set, 53 neutral vacancies' filled levels in amorphous InGaZnO₄ were compared with the mean optical depths of states in two sorts of transistor, which were put down to vacancies only by comparison with DFT. On average HSE06's were 17 and 31% too shallow, DD-PBE0's 36 and 13% too deep, and HISS's within 15%. HSE06's gap of amorphous InGaZnO₄ is 21% under measured ones, and DD-PBE0's and HISS's are 8 to 9% over.", "cell": {"atoms": "In24 Zn48 O84", "side_Å": 12.48, "film's_density_g/cm³": 6.17}, "site": "cell 4, site 146 (In2Zn), an O that was chosen at random, apart from its cell's others", "that_O_in_the_perfect_film": {"its_metals_(and_how_many_O_each_has)": "Zn at 1.88 Å (4 O), In at 2.03 Å (5 O), In at 2.05 Å (5 O)", "Bader_charge_e": -1.28, "electron's_potential_energy_over_the_mean_at_O_eV": -0.01, "atoms_within_3.5_Å_xyz": "O 0.00 0.00 0.00; Zn 1.03 1.29 0.90; In -1.65 0.83 -0.84; In 0.26 -1.97 0.49; O 2.27 1.81 -0.53; O -1.54 -2.46 -0.55; O 2.42 -1.74 0.01; O -0.49 2.00 -2.31; O -3.09 -0.13 0.65; O 1.78 0.67 2.59; In 3.08 -0.05 -1.05; O 0.35 -1.95 2.65; O 0.50 3.03 1.59; O -2.48 -0.25 -2.42"}, "cell's_gap_eV": {"r²SCAN": 0.91, "HSE06": 2.02, "DD-PBE0": 2.7, "HISS": 2.91, "HSE06, relaxed": 2.09}, "calculated_static_permittivity_in_the_correction": 14.1, "charges": [{"charge": "+2", "starting_structures": "27, of which 7 went to another place or bonding", "has_settled_at_another_O_site": {"its_metals_(and_how_many_O_each_has)": "Zn at 2.01 Å (4 O), Zn at 2.04 Å (5 O), Zn at 2.09 Å (4 O), In at 2.21 Å (5 O)", "Bader_charge_e": -1.29, "electron's_potential_energy_over_the_mean_at_O_eV": 0.22}, "from_the_chosen_site_Å": 3.1, "film's_change": {"furthest_move": "O by 2.98 Å", "move_over_0.5_Å": "1 O, 2 Zn and 1 In", "bonds_broken": "3 Zn–O", "bonds_made": "1 In–O and 4 Zn–O"}, "atoms_within_3.5_Å_xyz": "Zn -1.17 -1.50 -1.64; In -1.42 -1.59 1.74; Zn 0.58 2.80 0.26; O -1.97 0.45 2.08; O 0.51 -1.89 2.24; O -2.07 -2.19 -0.11; Zn 2.99 0.40 -0.09; O -1.25 2.75 -0.33; Zn -1.42 1.72 -2.09; O 2.73 -1.44 -0.58; O 2.30 2.14 -0.34; O -2.42 0.03 -2.05; O 0.43 1.39 -2.87; O 2.85 -0.05 1.85; O 0.11 -3.15 -1.48", "formation_energy_eV": {"r²SCAN": 2.0, "HSE06": 2.08, "DD-PBE0": 2.69, "HISS": 2.89, "HSE06, relaxed": 2.18}, "of_which_the_images'_correction_in_r²SCAN_eV": 0.36, "formation_energy_at_the_chosen_site,_before_it_settles_eV": {"r²SCAN": 3.68, "HSE06": 3.87, "DD-PBE0": 4.48, "HISS": 4.87, "HSE06, relaxed": 3.96}}, {"charge": "+1", "starting_structures": "4, of which 1 gave electrons to the conduction band", "trapped_electrons": {"of_the_highest_filled_level": "In with 5 O has 17% (and gains 0.38 e), Zn with 3 O has 17% (and gains 0.28 e)", "closest_of_those_metals": "In–Zn at 2.84 Å, against 3.23 in the perfect film"}, "film's_change": {"furthest_move": "O by 0.82 Å", "move_over_0.5_Å": "3 O and 1 Zn", "bonds_broken": "1 In–O and 1 Zn–O", "bonds_made": "1 In–O and 1 Zn–O"}, "trapped_electrons'_Kohn–Sham_level_eV": {"r²SCAN": -0.76, "HSE06": -1.48, "DD-PBE0": -2.14, "HISS": -2.16, "HSE06, relaxed": -1.43}, "formation_energy_eV": {"r²SCAN": 3.53, "HSE06": 3.68, "DD-PBE0": 4.0, "HISS": 4.5, "HSE06, relaxed": 3.71}, "of_which_the_images'_correction_in_r²SCAN_eV": 0.14}, {"charge": "0", "starting_structures": "28", "trapped_electrons": {"of_the_highest_filled_level": "In with 4 O has 11% (and gains 0.56 e), Zn with 3 O has 11% (and gains 0.38 e)", "closest_of_those_metals": "In–Zn at 2.67 Å, against 3.23 in the perfect film"}, "film's_change": {"furthest_move": "O by 0.71 Å", "move_over_0.5_Å": "2 O", "bonds_broken": "1 In–O", "bonds_made": "1 In–O"}, "atoms_within_3.5_Å_xyz": "Zn 0.81 1.18 0.78; In -1.40 0.78 -0.66; In 0.22 -1.72 0.53; O -1.52 -2.27 -0.53; O 2.18 1.76 -0.52; O 2.34 -1.62 -0.01; O 1.69 0.64 2.42; O -0.42 2.05 -2.27; O -3.06 -0.13 0.74; O 0.27 -1.89 2.64; In 3.13 -0.01 -1.13; O -2.38 -0.13 -2.33; O 0.46 2.99 1.53", "trapped_electrons'_Kohn–Sham_level_eV": {"r²SCAN": -0.76, "HSE06": -1.49, "DD-PBE0": -2.15, "HISS": -2.12, "HSE06, relaxed": -1.49}, "formation_energy_eV": {"r²SCAN": 3.03, "HSE06": 2.81, "DD-PBE0": 2.83, "HISS": 3.22, "HSE06, relaxed": 2.82}}], "level_(+2/0)_from_the_conduction_edge_eV": {"r²SCAN": 0.51, "HSE06": 0.37, "DD-PBE0": 0.07, "HISS": 0.16, "HSE06, relaxed": 0.32}, "stable_charge_at_the_conduction_edge,_before_any_hop": {"r²SCAN": "+2", "HSE06": "+2", "DD-PBE0": "+2", "HISS": "+2", "HSE06, relaxed": "+2"}, "those_methods_agree_on_it": true, "levels_with_every_charge_at_the_chosen_site_eV": {"(+2/0)": {"r²SCAN": -0.32, "HSE06": -0.53, "DD-PBE0": -0.83, "HISS": -0.83, "HSE06, relaxed": -0.57}, "(+2/+1)": {"r²SCAN": -0.15, "HSE06": -0.18, "DD-PBE0": -0.48, "HISS": -0.37, "HSE06, relaxed": -0.25}, "(+1/0)": {"r²SCAN": -0.5, "HSE06": -0.87, "DD-PBE0": -1.17, "HISS": -1.29, "HSE06, relaxed": -0.89}}, "correlation_energy_U_there,_the_second_electron's_level_less_the_first's_eV": {"r²SCAN": -0.35, "HSE06": -0.68, "DD-PBE0": -0.69, "HISS": -0.92, "HSE06, relaxed": -0.64}, "repeats": [{"method": "Exact exchange with RPA correlation in our DFT code, on r²SCAN's orbitals, with a screening cutoff of 200 eV and at the same k-point and structures. The program warns of so coarse a mesh, but in one InGaZnO₄ cell a 2×2×2 one moved a level and two barriers by under 0.01 eV (about 1% of a barrier). The gap and the edge are G₀W₀'s, on r²SCAN, with a 2×2×2 mesh and a screening cutoff of 100 eV, and the images' correction is r²SCAN's.", "cell's_gap_eV": 2.29, "level_(+2/0)_from_the_conduction_edge_eV": 0.1}], "notes": ["At charge +1, the program warns of unconfirmed_state in HSE06 and DD-PBE0."], "note_on_the_runs": "A run of rough relaxations has up to four, with the time of all and the steps of the longest.", "run_times": ["rough r²SCAN relaxations of a search, in our DFT code, 35 runs (155 to 156 atoms): 76 to 905 s each on 4 vCPUs (AMD EPYC, Intel Xeon).", "relaxations with a learned potential, and not DFT, 2 runs (155 atoms): 6 s each on one shared H100.", "r²SCAN relaxation and single point, in our DFT code, 5 runs (155 to 156 atoms): 163 to 631 s each on 8 vCPUs (AMD EPYC, Intel Xeon).", "single points in HSE06, DD-PBE0, HISS, with the search for lower states, in our DFT code, 4 runs (155 atoms): 1,401 to 5,122 s each on 16 vCPUs (AMD EPYC, Intel Xeon).", "HSE06 relaxation and single point, in our DFT code, 4 runs (155 atoms): 816 to 4,858 s each on 16 vCPUs (Intel Xeon).", "the molecule O₂ in each method, in our DFT code (2 atoms): 65 s on one H200.", "r²SCAN force constants by finite differences, in our DFT code (156 atoms): 181 s on 8 vCPUs (AMD EPYC).", "single point with r²SCAN, then GW, in our DFT code (156 atoms): 48 s on one H100.", "single point with r²SCAN, then the RPA, in our DFT code, 2 runs (155 atoms): 76 to 79 s each on one H100.", "rough r²SCAN relaxations of a search, in our DFT code (156 atoms): 7 s on one H200.", "r²SCAN relaxation and single point, in our DFT code (156 atoms): 18 s on one H200.", "single points in HSE06, DD-PBE0, HISS, with the search for lower states, in our DFT code (156 atoms): 35 s on one H200.", "HSE06 relaxation and single point, in our DFT code (156 atoms): 27 s on one H200.", "single points in r²SCAN, HSE06, DD-PBE0, HISS, with the search for lower states, in our DFT code (156 atoms): 111 s on one H200.", "single points in HSE06, with the search for lower states, in our DFT code (156 atoms): 34 s on one H200."]}